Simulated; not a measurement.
{"formula": "Pu2TiF8", "space_group": "C2/m", "property": "relaxed structure and formation energy", "method": {"name": "r²SCAN+U (U = 1 eV on Pu and 1.4 eV on Ti)", "program": "dft", "known_error": "On 18 oxides and halides of Np and Pu in our tests, each left out of the fit of its elements' energies, it missed measured formation enthalpies by 0.04 eV per atom on average, but, partly against estimated enthalpies, it put some halides 0.05 to 0.27 too low."}, "notes": ["A learned potential took the relaxation's first steps, and DFT finished it. No distortion of lower symmetry was looked for, except any that an order of spins or orbitals brings, so the crystal may be unstable against one.", "The values with spin–orbit coupling rest on a further run, with no atom moved and the spins started along c. All the others leave it out.", "The hull is built from a list of measured and predicted phases of these elements, in the same method. Most of those were relaxed by a learned potential and then loosely by DFT, which in a few left the potential's cell as it was.", "The energies of the metals with a U, and of O₂, F₂ and Cl₂, each have a shift that is fitted to measured formation enthalpies.", "In our tests on fluorides of Cr and Co, the method favoured the metal's higher valence by about 0.2 eV per metal atom, which bears on the energy above the hull.", "The density takes Pu's mass number as 244.", "A label such as F1 counts that element's sites, in the structure's order.", "The formation energy is relative to Pu's fitted energy, Ti's fitted energy and F₂'s fitted energy.", "Our list of phases has no other structure of this formula, so none was compared.", "The moments on plutonium are the spins alone, without the orbital moment, which opposes the spin and is usually as large or larger. The real moments on plutonium, and their order, may be quite different, or they may vanish. With five 5f electrons plutonium's real moment is about 1 μB at most, and with six it is zero, so a larger spin here doesn't mean a larger real moment.", "Plutonium has no stable isotope, so this crystal is radioactive.", "Its gap is called direct or indirect in the zone of the magnetic cell, which is twice as large as the crystal's primitive cell and folds its bands.", "The formation energy isn't corrected for spin–orbit coupling.", "In our tests on five chlorides and bromides, the gap in r²SCAN with a U was up to 1.5 eV too narrow. We have tested no fluoride, whose gap may be several eV too narrow.", "r²SCAN+U can choose the wrong magnetic order, or give one to a crystal that really has none."], "caution": "Some of these results are doubtful; see the notes after them.", "structure": {"cell": {"a": 10.132, "b": 7.43, "c": 4.709, "beta": 108.81}, "sites": [["Pu", "4i", 0.3283, 0, 0.632], ["Ti", "2a", 0, 0, 0], ["F", "4i", 0.1333, 0, 0.772], ["F", "4i", 0.4184, 0, 0.1941], ["F", "8j", 0.1443, 0.1873, 0.2734]], "relaxed_in": "r²SCAN+U (U = 1 eV on Pu and 1.4 eV on Ti)", "before_relaxation": {"source": "a calculated one from the Alexandria database", "space_group": "C2/m", "cell": {"a": 10.023, "b": 7.53, "c": 4.786, "beta": 109.61}, "sites": [["Pu", "4i", 0.3314, 0, 0.6416], ["Ti", "2a", 0, 0, 0], ["F", "4i", 0.1253, 0, 0.7711], ["F", "4i", 0.4106, 0, 0.1938], ["F", "8j", 0.1374, 0.1837, 0.2704]]}}, "values": {"formation_energy_eV_per_atom": -3.891, "energy_above_hull_meV_per_atom": 104, "band_gap_eV": 0.21, "gap_is_direct": true, "least_direct_gap_eV": 0.21, "density_g_per_cm3": 6.81, "volume_Å3_per_atom": 15.25, "magnetic_order": "antiferromagnetic", "kind_of_order_is_decided_in_this_method": false, "net_moment_μB_per_formula_unit": 0.0, "band_gap_with_spin_orbit_eV": 0.26, "dimensions_of_bonding": 3, "is_polar": false, "nearest_neighbours_Å": {"Ti–F": 1.98, "Pu–F": 2.28}, "neighbours": {"Pu": "8 F at 2.28 to 2.51 Å [distorted PuF₈ triangular dodecahedron]", "Ti": "6 F (2 at 1.98 and 4 at 2.13 Å) [TiF₆ octahedron, angles 82 to 98°]", "F1": "1 Ti at 1.98 Å and 1 Pu at 2.28 Å", "F2": "3 Pu (1 at 2.43 and 2 at 2.51 Å)", "F3": "1 Ti at 2.13 Å and 2 Pu at 2.37 and 2.50 Å"}, "shortest_distances_of_other_pairs_Å": {"Pu–Ti": 3.68}, "lowest_mixture_of_other_formulas": [{"formula": "PuF3", "space_group": "P6_3cm", "share_of_atoms": 0.727, "formation_energy_eV_per_atom": -4.229, "structure_is_by_analogy": true}, {"formula": "TiF2", "space_group": "Fm-3m", "share_of_atoms": 0.273, "formation_energy_eV_per_atom": -3.371, "structure_is_from": "the Materials Project"}], "energy_above_that_mixture_meV_per_atom": 104}, "notes_on_the_results": {"notes": ["Through its 8 F, Pu shares edges with 4 Pu and 1 Ti, and corners with 2 Pu and 3 Ti. Through its 6 F, Ti shares edges with 2 Pu, and corners with 6 Pu.", "The magnetic order is undecided, since the lowest states are too close to rank with confidence.", "The gap depends on the order: in r²SCAN+U and on the same k-points, another state, with a net moment of 12.0 μB per formula unit, has a gap that is 0.09 eV narrower.", "Occupations of the f and d shells' natural orbitals, out of 1 for each spin, with U = 1 eV on Pu and 1.4 eV on Ti: Pu, majority 0.99 × 5, 0.19, 0.04 and minority 0.03 × 2, 0.02 × 2, 0.01 × 3; Ti, majority 0.99, 0.71, 0.14, 0.11, 0.06 and minority 0.13, 0.10, 0.05 × 2, 0.03. These 5f orbitals are found without spin–orbit coupling, which would mix them, so the real states are combinations of them.", "The electrons with a U may settle in several states, and this is the lowest that a search found in this cell.", "Spin–orbit coupling changes the gap by at most a third, and on average narrows the direct gaps by under a third of the least one, so the bands are taken not to be inverted by it."]}, "run_times": {"relaxation_and_ground_state": ["The learned potential PET-OMat, first guess at the structure, which DFT may not use (11 atoms): 6 s on 4 vCPUs (AMD EPYC).", "r²SCAN+U single point, 11 runs (spin-polarised): from 25 s (22 atoms, 18 k-points, light settings) to 3.2 min (11 atoms, 60 k-points) on 4 vCPUs, summing to 22 min.", "r²SCAN+U single point, 15 runs (spin-polarised): from 25 s (22 atoms, 63 k-points, light settings) to 4.6 min (22 atoms, 128 k-points) on 16 vCPUs (Intel Xeon), summing to 24 min.", "r²SCAN+U search for the lowest filling of the orbitals, 2 runs (spin-polarised, light settings): 62 s (22 atoms, 12 k-points) and 5.2 min (11 atoms, 18 k-points) on 4 vCPUs (Intel Xeon).", "r²SCAN+U relaxation, 3 runs (spin-polarised): from 3.5 min (22 atoms, 128 k-points, 6 steps) to 8.2 min (22 atoms, 63 k-points, 12 steps) on 16 vCPUs, summing to 15 min.", "r²SCAN+U single point with band energies, 3 runs (22 atoms, spin-polarised): from 56 s (45 k-points, bands at 13 k-points) to 4.2 min (128 k-points, bands at 226 k-points) on 16 vCPUs (Intel Xeon), summing to 7.4 min.", "r²SCAN+U+SOC single point with band energies, 2 runs (22 atoms, 45 k-points): 9.7 min (bands at 13 k-points) and 48 min (with a search for the band edges over many further k-points) on 16 vCPUs (Intel Xeon).", "Together these used 30 vCPU-hours."]}}